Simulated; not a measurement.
{"formula": "AuSn4", "space_group": "Ccce", "property": "cell", "units": {"volume": "Å³ per atom", "a": "Å", "b": "Å", "c": "Å"}, "notes": ["A calculated cell leaves out zero-point and thermal expansion, unless its method names them.", "The starting structure is a calculated one from the Materials Project, with 10 atoms in the primitive cell.", "A method without structure_from relaxed the crystal itself. Its time sums all of its runs on this crystal, with any search of magnetic orders. A method with structure_from starts from that ground state, whose runs its time leaves out, and so does one with relaxed_again_from, which then relaxes the crystal by its own method. Runs on elements and free atoms, which many crystals share, are mostly left out too. Machines differ, so like runs' times can differ severalfold. K-points are counted before symmetry."], "calculated": {"learned potentials": [{"method": "MACE-MPA-0 (a learned potential that was trained on PBE), at its own relaxed structure and not DFT's", "program": "UPET 0.3.1; MACE 0.3.16; ASE 3.30", "calculation": "a look by learned potentials", "values": {"volume": 26.2}, "vCPU_hours": 0.28, "longest_run": "The learned potentials MACE-MPA-0, PET-MAD, PET-OMat and PET-OMATPES, relaxation in each (10 atoms): 31 s on 4 vCPUs (AMD EPYC)", "time_is_shared_with": ["PET-MAD", "PET-OMATPES", "PET-OMat"]}, {"method": "PET-MAD (a learned potential that was trained on r²SCAN), at its own relaxed structure and not DFT's", "program": "UPET 0.3.1; MACE 0.3.16; ASE 3.30", "calculation": "a look by learned potentials", "values": {"volume": 25.58}, "vCPU_hours": 0.28, "longest_run": "The learned potentials MACE-MPA-0, PET-MAD, PET-OMat and PET-OMATPES, relaxation in each (10 atoms): 31 s on 4 vCPUs (AMD EPYC)", "time_is_shared_with": ["PET-OMATPES", "PET-OMat", "MACE-MPA-0"]}, {"method": "PET-OMat (a learned potential that was trained on PBE), at its own relaxed structure and not DFT's", "program": "UPET 0.3.1; MACE 0.3.16; ASE 3.30", "calculation": "a look by learned potentials", "values": {"volume": 26.44}, "vCPU_hours": 0.28, "longest_run": "The learned potentials MACE-MPA-0, PET-MAD, PET-OMat and PET-OMATPES, relaxation in each (10 atoms): 31 s on 4 vCPUs (AMD EPYC)", "time_is_shared_with": ["PET-MAD", "PET-OMATPES", "MACE-MPA-0"]}, {"method": "PET-OMATPES (a learned potential that was trained on r²SCAN), at its own relaxed structure and not DFT's", "program": "UPET 0.3.1; MACE 0.3.16; ASE 3.30", "calculation": "a look by learned potentials", "values": {"volume": 25.61}, "vCPU_hours": 0.28, "longest_run": "The learned potentials MACE-MPA-0, PET-MAD, PET-OMat and PET-OMATPES, relaxation in each (10 atoms): 31 s on 4 vCPUs (AMD EPYC)", "time_is_shared_with": ["PET-MAD", "PET-OMat", "MACE-MPA-0"]}], "the local density approximation": [{"method": "LDA", "program": "our DFT code", "values": {"volume": 24.21, "a": 6.458, "b": 11.678, "c": 6.421}, "vCPU_hours": 0.33, "longest_run": "Our DFT code, LDA single point with band energies (10 atoms, 200 k-points, bands at 166 k-points): 38 s on 16 vCPUs (Intel Xeon)"}], "GGAs": [{"method": "AM05", "program": "VASP 6.6.1", "values": {"volume": 24.86, "a": 6.535, "b": 11.674, "c": 6.517}}, {"method": "BLYP", "program": "our DFT code", "values": {"volume": 28.91, "a": 6.891, "b": 12.312, "c": 6.814}, "vCPU_hours": 0.3, "longest_run": "Our DFT code, BLYP relaxation (10 atoms, 144 k-points, 7 steps): 29 s on 4 vCPUs (Intel Xeon)"}, {"method": "PBE", "program": "VASP 6.6.1", "values": {"volume": 26.29, "a": 6.585, "b": 12.047, "c": 6.628}}, {"method": "PBE", "program": "our DFT code", "values": {"volume": 26.35, "a": 6.671, "b": 11.913, "c": 6.631}, "vCPU_hours": 0.24, "longest_run": "Our DFT code, PBE single point (10 atoms, 128 k-points, spin-polarised, light settings): 26 s on 4 vCPUs (Intel Xeon)"}, {"method": "PBEsol", "program": "our DFT code", "values": {"volume": 24.89, "a": 6.538, "b": 11.707, "c": 6.504}, "vCPU_hours": 0.19, "longest_run": "Our DFT code, PBEsol single point (10 atoms, 360 k-points): 24 s on 4 vCPUs (Intel Xeon)"}, {"method": "PBEsol", "program": "VASP 6.6.1", "values": {"volume": 24.87, "a": 6.525, "b": 11.712, "c": 6.509}}, {"method": "revPBE", "program": "our DFT code", "values": {"volume": 26.94, "a": 6.725, "b": 11.984, "c": 6.685}, "vCPU_hours": 0.23, "longest_run": "Our DFT code, revPBE relaxation (10 atoms, 144 k-points, 6 steps): 39 s on 4 vCPUs (Intel Xeon)"}, {"method": "RPBE", "program": "our DFT code", "values": {"volume": 27.18, "a": 6.748, "b": 12.009, "c": 6.708}, "vCPU_hours": 0.2, "longest_run": "Our DFT code, RPBE single point (10 atoms, 320 k-points): 24 s on 4 vCPUs (Intel Xeon)"}], "GGAs with dispersion forces": [{"method": "BEEF-vdW", "program": "VASP 6.6.1", "values": {"volume": 27.28, "a": 6.69, "b": 12.119, "c": 6.731}}, {"method": "optB86b-vdW", "program": "VASP 6.6.1", "values": {"volume": 25.62, "a": 6.599, "b": 11.813, "c": 6.574}}, {"method": "optB88-vdW", "program": "VASP 6.6.1", "values": {"volume": 26.38, "a": 6.582, "b": 12.089, "c": 6.629}}, {"method": "PBE+D3", "program": "our DFT code", "values": {"volume": 25.14, "a": 6.581, "b": 11.691, "c": 6.534}, "vCPU_hours": 0.17, "longest_run": "Our DFT code, PBE+D3 single point (10 atoms, 360 k-points): 22 s on 4 vCPUs (Intel Xeon)"}, {"method": "rev-vdW-DF2", "program": "VASP 6.6.1", "values": {"volume": 25.83, "a": 6.616, "b": 11.847, "c": 6.591}}, {"method": "revPBE+D3", "program": "our DFT code", "values": {"volume": 24.69, "a": 6.51, "b": 11.728, "c": 6.468}, "vCPU_hours": 0.2, "longest_run": "Our DFT code, revPBE+D3 relaxation (10 atoms, 144 k-points, 6 steps): 39 s on 4 vCPUs (Intel Xeon)"}, {"method": "rVV10", "program": "VASP 6.6.1", "values": {"volume": 27.24, "a": 6.649, "b": 12.219, "c": 6.706}}, {"method": "vdW-DF-cx", "program": "VASP 6.6.1", "values": {"volume": 25.1, "a": 6.553, "b": 11.732, "c": 6.528}}, {"method": "vdW-DF2", "program": "VASP 6.6.1", "values": {"volume": 30.41, "a": 6.88, "b": 12.791, "c": 6.912}}, {"method": "vdW-DF3-opt2", "program": "VASP 6.6.1", "values": {"volume": 25.72, "a": 6.606, "b": 11.833, "c": 6.581}}], "meta-GGAs": [{"method": "LAK", "program": "VASP 6.6.1", "values": {"volume": 28.05, "a": 6.824, "b": 12.021, "c": 6.84}, "notes_on_the_results": {"notes": ["With the PAW file Sn_sv_GW, LAK's forces can be rough on this run's grid, so the atoms' positions and the cell may be slightly off."]}}, {"method": "MS2", "program": "VASP 6.6.1", "values": {"volume": 24.72, "a": 6.504, "b": 11.705, "c": 6.494}}, {"method": "OFR2", "program": "VASP 6.6.1", "values": {"volume": 24.78, "a": 6.49, "b": 11.787, "c": 6.478}}, {"method": "r²SCAN", "program": "our DFT code", "values": {"volume": 25.48, "a": 6.577, "b": 11.854, "c": 6.538}, "vCPU_hours": 0.26, "longest_run": "Our DFT code, r²SCAN single point (10 atoms, 360 k-points): 23 s on 4 vCPUs (AMD EPYC)"}, {"method": "r²SCAN", "program": "VASP 6.6.1", "values": {"volume": 25.55, "a": 6.548, "b": 11.929, "c": 6.543}}, {"method": "r²SCAN", "program": "ABINIT 10.8.3", "values": {"volume": 25.55, "a": 6.55, "b": 11.928, "c": 6.54}}, {"method": "r²SCAN+D3", "program": "our DFT code", "values": {"volume": 24.96, "a": 6.533, "b": 11.772, "c": 6.493}, "vCPU_hours": 0.21, "longest_run": "Our DFT code, r²SCAN+D3 single point (10 atoms, 360 k-points): 25 s on 4 vCPUs (Intel Xeon)"}, {"method": "r²SCAN+D4", "program": "our DFT code", "values": {"volume": 25.13, "a": 6.547, "b": 11.798, "c": 6.507}, "vCPU_hours": 0.45, "longest_run": "Our DFT code, r²SCAN+D4 relaxation (10 atoms, 144 k-points, 6 steps): 59 s on 16 vCPUs (Intel Xeon)"}, {"method": "r²SCAN+rVV10", "program": "our DFT code", "values": {"volume": 25.03, "a": 6.539, "b": 11.78, "c": 6.498}, "vCPU_hours": 0.55, "longest_run": "Our DFT code, r²SCAN+rVV10 single point with band energies (10 atoms, 180 k-points, bands at 166 k-points): 36 s on 16 vCPUs (Intel Xeon)"}, {"method": "SCAN", "program": "VASP 6.6.1", "values": {"volume": 25.09, "a": 6.498, "b": 11.855, "c": 6.513}}], "hybrid functionals": [{"method": "B3LYP", "program": "our DFT code", "values": {"volume": 27.6, "a": 6.814, "b": 12.135, "c": 6.675}, "vCPU_hours": 2.4, "longest_run": "Our DFT code, B3LYP relaxation (10 atoms, 60 k-points, 6 steps): 8.2 min on 16 vCPUs (Intel Xeon)"}, {"method": "HSE06", "program": "our DFT code", "values": {"volume": 25.43, "a": 6.599, "b": 11.798, "c": 6.534}, "vCPU_hours": 2.8, "longest_run": "Our DFT code, HSE06 relaxation (10 atoms, 60 k-points, 4 steps): 9.3 min on 16 vCPUs (Intel Xeon)"}, {"method": "HSE06", "program": "VASP 6.6.1", "values": {"volume": 25.3, "a": 6.487, "b": 11.961, "c": 6.521}}, {"method": "HSE06+D3", "program": "our DFT code", "values": {"volume": 23.95, "a": 6.456, "b": 11.572, "c": 6.412}, "vCPU_hours": 1.9, "longest_run": "Our DFT code, HSE06+D3 relaxation (10 atoms, 60 k-points, 5 steps): 5.7 min on 16 vCPUs (Intel Xeon)"}, {"method": "HSEsol", "program": "our DFT code", "values": {"volume": 24.59, "a": 6.514, "b": 11.669, "c": 6.469}, "vCPU_hours": 3.5, "longest_run": "Our DFT code, HSEsol relaxation (10 atoms, 60 k-points, 5 steps): 12 min on 16 vCPUs (Intel Xeon)"}, {"method": "PBE0", "program": "our DFT code", "values": {"volume": 25.39, "a": 6.594, "b": 11.759, "c": 6.549}, "vCPU_hours": 3.4, "longest_run": "Our DFT code, PBE0 relaxation (10 atoms, 60 k-points, 6 steps): 12 min on 16 vCPUs (Intel Xeon)"}, {"method": "r²SCAN0", "program": "our DFT code", "values": {"volume": 24.96, "a": 6.503, "b": 11.79, "c": 6.51}, "vCPU_hours": 1.7, "longest_run": "Our DFT code, r²SCAN0 relaxation (10 atoms, 60 k-points, 5 steps): 5.6 min on 16 vCPUs (AMD EPYC)"}, {"method": "r²SCANh", "program": "our DFT code", "values": {"volume": 25.32, "a": 6.54, "b": 11.885, "c": 6.515}, "vCPU_hours": 1.5, "longest_run": "Our DFT code, r²SCANh relaxation (10 atoms, 60 k-points, 4 steps): 4.8 min on 16 vCPUs (Intel Xeon)"}]}, "without_a_value": [{"methods": ["revTPSS in VASP"], "why": "Our set-up doesn't run it."}, {"methods": ["r²SCAN-L in VASP"], "why": "Our set-up doesn't run it."}]}